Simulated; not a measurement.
{"formula": "Sc6In5Ga", "space_group": "Cmmm", "property": "orbital make-up of the electronic states", "method": {"name": "r²SCAN, with Löwdin's projections of the states", "program": "our DFT code", "known_error": "In our tests on 61 crystals, our DFT code and VASP agreed within 0.05 eV on a centre and 1 point on a share nine times in ten, but another choice of orbitals often changes a share by 10 to 60% of itself, and typically moves a centre by 0.1 eV, or by 0.3 for an early metal's d and 0.7 for a metal's p."}, "notes": ["Our DFT code projects the states on free atoms' orbitals, made orthogonal by Löwdin's method, and our own script averages over energy, so counts and shares are approximate.", "A shell's centre is the mean energy of the middle 80% of its filled states, over all its element's atoms, and its marks are the means around their 10% and 90% points. Its count includes its share of the bonds, so a formally empty shell has one too.", "Energies are from the Fermi level, and states are counted down to −17 eV. A shell may have gaps between its marks, so its centre is a mean and needn't be a level. Weight in a distant band can pull a mark far out, and the centre too.", "Densities of states are of both spins, and are converged to about 5%, except beside narrow peaks and in dips. Those at the Fermi level are averaged over about 0.1 eV, so beside a steep edge they take in its tail.", "The rest of the states lies in shells that aren't named, such as most elements' outer s, or in no orbital, as between the atoms. Most metals' empty p shells aren't projected on, so their neighbours' counts and shares take in part of that weight.", "The d shell of Sc is wide enough to take in part of the neighbours' states, so its weight in the filled states and at the Fermi level can be too high.", "These states are calculated without spin–orbit coupling, which would split In 5p.", "The remaining notes are on the crystal's structure and ground state.", "r²SCAN can give a metal moments that are too large, or that the real one lacks, and can choose the wrong order."], "structure": {"cell": {"a": 4.488, "b": 13.485, "c": 8.601}, "sites": [["Sc", "4k", 0, 0, 0.2589], ["Sc", "8n", 0, 0.3356, 0.2544], ["In", "2b", 0.5, 0, 0], ["In", "4i", 0, 0.1665, 0], ["In", "4j", 0, 0.1663, 0.5], ["Ga", "2c", 0.5, 0, 0.5]], "relaxed_in": "r²SCAN", "starting_structure": "a calculated one from the Alexandria database"}, "values": {"filled_shells": {"Sc 3d": {"electrons_per_atom": 1.9, "centre_eV": -1.48, "lower_mark_eV": -4.7, "upper_mark_eV": -0.3}, "In 5s": {"electrons_per_atom": 1.1, "centre_eV": -5.97, "lower_mark_eV": -8.2, "upper_mark_eV": -2.8}, "In 5p": {"electrons_per_atom": 2.4, "centre_eV": -2.59, "lower_mark_eV": -6.4, "upper_mark_eV": -0.8}, "Ga 4s": {"electrons_per_atom": 1.2, "centre_eV": -6.36, "lower_mark_eV": -8.3, "upper_mark_eV": -3.1}, "Ga 4p": {"electrons_per_atom": 2.5, "centre_eV": -2.44, "lower_mark_eV": -6.0, "upper_mark_eV": -0.8}}, "states_at_the_fermi_level_per_eV_per_atom": 0.56, "mean_states_per_eV_per_atom_in_ranges_from_the_fermi_level": {"−1.5 to 0 eV": 0.62, "−0.3 to 0 eV": 0.47, "0 to 0.3 eV": 0.57, "0 to 1.5 eV": 0.72}, "shares_at_the_fermi_level_percent": {"Sc 3d": 75, "In 5p": 14, "Ga 4p": 3, "In 5s": 1, "the rest": 6}, "states_at_the_fermi_level_per_eV_per_atom_of_its_element": {"Sc 3d": 0.83, "In 5s": 0.019, "In 5p": 0.19, "Ga 4s": 0.024, "Ga 4p": 0.19}}, "ground_state": {"method": "r²SCAN", "program": "our DFT code", "energy_above_hull_meV_per_atom": 22, "magnetic_order": "antiferromagnetic"}, "notes_on_the_results": {"notes": ["Within 1.5 eV of the Fermi level the density of states, per eV and atom and averaged over about 0.1 eV, is highest (0.98) at +0.80 eV. Within 1.5 eV of the Fermi level it is lowest (0.43) at −0.20 eV."]}, "run_times": {"this_property": ["Our DFT code, r²SCAN single point with density of states (12 atoms, 256 k-points, 2,048-point k-mesh for the density of states, spin-polarised): 3.5 min on 16 vCPUs (AMD EPYC)."]}}